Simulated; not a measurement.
{"reaction": "Sn(NEtMe)4 + NH3 → Sn(NH2)(NEtMe)3 + HNEtMe", "what": "Exchange of NEtMe in tetrakis(ethylmethylamido)tin with NH3, in the gas", "ligands": {"NEtMe": "ethylmethylamido", "NH2": "amido"}, "about": "Each species is calculated as one uncharged molecule in vacuum, in its lowest form found, whatever its form in a real solid, liquid or vapour. Molecules are chosen to fill series, and some have never been made.", "series": ["Exchange of NEtMe in M(NEtMe)4 with NH3, in the gas", "Exchange of X in SnX4 with NH3, in the gas", "Exchange of NEtMe in Sn(NEtMe)4 with a co-reactant, in the gas"], "method": {"program": "The DFT code, in Gaussian basis sets, with all electrons and scalar relativity (X2C).", "structures": "Shapes, conformers and spins were searched with the learned potential OrbMol-v2. The lowest few of each spin were then relaxed in PBE0-D3(BJ), which also gave the harmonic vibrations. That used x2c-TZVPPall on C and H, and the energies' basis on other atoms.", "energies": "Single points on those structures, each with a search for lower electronic states, in x2c-TZVPPall (quadruple zeta from K on) with added diffuse functions, and with no counterpoise correction. Open shells are unrestricted, and so is a singlet where that lowers it. Each species has the spin that is lowest in ωB97M-V, which is the main method. ωB97M(2) is a double hybrid.", "thermal_terms": "An ideal gas at 1 bar, of rigid rotors with PBE0-D3(BJ)'s unscaled harmonic vibrations. The entropy of modes under about 100 cm⁻¹ is damped by Grimme's formula. Only one conformer counts, so entropies and free energies of floppy molecules are rough. All the methods share these terms, and the spin–orbit shift.", "charges_and_bond_orders": "Intrinsic charges and spin populations come from the DFT code's own form of intrinsic atomic orbitals, and bond orders are Wiberg–Mayer indices in similar orbitals.", "spin_orbit_coupling": "Its shift is that of self-consistent two-component PBE0, in a triple-zeta basis with spin–orbit core potentials on heavy atoms. A light degenerate radical has its first-order lowering instead, and a free F, Cl or Br atom has its hydride's shift plus that lowering (an atom's from the DFT code's built-in PBE atom)."}, "check_against_measurements": "This reaction counts as unchecked, as the check had too few cases like it. On 30 measured exchange enthalpies (nearly all the mean, per ligand, of replacing all of a centre's halides, methyls or hydrides with HF or water), ωB97M-V is off by a mean of 5 kJ/mol (11%), and passes the marks that were set beforehand.", "check_of_the_search": "Of 139 random reactions that were searched again, with 2.5 times the effort and other random starts, 0 of 263 species and 2 of 32 saddles came out over 4 kJ/mol lower. The largest fall in a barrier was 41 kJ/mol (13%). The reaction enthalpies moved by a mean of 0.1 kJ/mol (0.04%). That leaves out 1 whose repeat hadn't ended.", "products_less_reactants": {"enthalpy_at_298_K_kJ_per_mol": {"ωB97M-V": -0.8, "PBE0-D3(BJ)": -1.9, "r²SCAN-D4": -3.9, "ωB97M(2)": -0.2}, "agreement": "The 4 values leave its sign open, as at least one is within 4 kJ/mol of zero. They span 4 kJ/mol.", "its_parts_kJ_per_mol": {"ωB97M-V electronic energy": -1.7, "spin–orbit shift": 0.0, "PBE0-D3(BJ) zero-point energy": 5.0, "heating to 298 K": -4.2}, "PBE0-D3(BJ)_entropy_at_298_K_J_per_mol_K": 38, "ωB97M-V_Gibbs_energy_at_1_bar_kJ_per_mol": {"298 K": -12, "500 K": -22, "700 K": -32}, "D3(BJ)_dispersion's_part_of_PBE0's_value_kJ_per_mol": 15.4}, "barrier": {"path": "One step, in the reactant's spin, in which one molecule of the co-reactant binds to the centre, and passes a hydrogen to the leaving ligand's donor atom. No other mechanism was searched, and one may be faster. Any complex of the two reactants isn't calculated here. Where a Lewis acid meets a base such as NH3 or H2O, the barrier from their complex can be higher by 100 kJ/mol or more.", "search": "It's the lowest found in 48 tries with the learned potential OrbMol-v2, refined in PBE0-D3(BJ). Only the potential's own saddle, which lies close by, was followed downhill to both sides.", "check_against_measurements": "This kind of step is unchecked, as the check had no such case. A check on 9 measured activation energies (of β-hydride elimination from alkyls of B, Al and Ga, and of the decay of SiH4, Si2H6 and GeH4) missed its marks, as only 5 gave a saddle in PBE0. With ωB97M-V added for such saddles, 9 of the same cases give one, and ωB97M-V is off by a mean of 10 kJ/mol (6.3%), and most on Si2H6, whose saddle lies under its products. Its changes between like molecules are 83% off, and too few are clear for a verdict.", "from_the_separate_reactants_to_the_saddle_without_tunnelling": {"enthalpy_at_298_K_kJ_per_mol": {"ωB97M-V": 38.7, "PBE0-D3(BJ)": 26.5, "r²SCAN-D4": 19.4, "ωB97M(2)": 38.7}, "agreement": "The 4 values agree on its sign. They span 19 kJ/mol, or 50% of ωB97M-V's.", "its_parts_kJ_per_mol": {"ωB97M-V electronic energy": 44.2, "spin–orbit shift": 0.2, "PBE0-D3(BJ) zero-point energy": 0.4, "heating to 298 K": -6.1}, "PBE0-D3(BJ)_entropy_at_298_K_J_per_mol_K": -172, "ωB97M-V_Gibbs_energy_at_1_bar_kJ_per_mol": {"298 K": 90, "500 K": 124, "700 K": 157}, "D3(BJ)_dispersion's_part_of_PBE0's_value_kJ_per_mol": -16.9}, "saddle_in_PBE0-D3(BJ)": {"imaginary_wavenumber_cm⁻¹": 1223, "breaking": [{"bond": "N–H", "length_Å": 1.301, "order": 0.44}, {"bond": "Sn–N", "length_Å": 2.227, "order": 0.49}], "forming": [{"bond": "N–H", "length_Å": 1.279, "order": 0.43}, {"bond": "Sn–N", "length_Å": 2.265, "order": 0.43}], "moving_hydrogen's_intrinsic_charge_e": 0.29, "centre's_intrinsic_charge_e": 1.46, "atoms_Å": "Sn 0.000 0.000 0.000; C -3.208 -0.794 -1.812; C -1.870 -1.526 -1.809; N -1.197 -1.561 -0.533; C -1.807 -2.443 0.425; H -3.665 -0.818 -2.805; H -3.913 -1.245 -1.112; H -3.072 0.252 -1.526; H -1.212 -1.052 -2.543; H -2.025 -2.558 -2.158; H -2.855 -2.200 0.656; H -1.263 -2.413 1.368; H -1.790 -3.479 0.056; C -2.476 -0.503 3.448; C -1.943 0.289 2.263; N -0.540 0.066 1.988; C 0.325 0.581 3.014; H -2.318 -1.573 3.303; H -1.987 -0.212 4.379; H -3.547 -0.327 3.572; H -2.145 1.360 2.444; H -2.522 0.022 1.373; H 0.238 0.015 3.951; H 0.117 1.637 3.261; H 1.366 0.518 2.705; C 1.948 -2.587 1.109; C 2.739 -1.302 1.213; N 2.178 -0.240 0.398; C 2.920 1.002 0.518; H 1.856 -2.916 0.072; H 2.436 -3.382 1.673; H 0.944 -2.456 1.516; H 3.777 -1.473 0.893; H 2.794 -0.990 2.264; H 2.903 1.403 1.537; H 2.488 1.756 -0.144; H 3.969 0.853 0.236; C 0.141 4.194 0.173; C -0.696 2.928 0.303; N -0.342 1.899 -0.647; C -0.746 2.191 -1.997; H -0.165 4.934 0.917; H 1.199 3.971 0.326; H 0.031 4.652 -0.811; H -0.574 2.529 1.311; H -1.762 3.195 0.205; H -0.188 3.032 -2.430; H -1.815 2.448 -2.061; H -0.582 1.329 -2.646; N 1.219 -0.438 -1.858; H 2.041 -0.482 -0.851; H 1.383 0.278 -2.552; H 1.010 -1.309 -2.326"}}, "rates": {"method": "Transition-state theory for this one path, with no tunnelling or recrossing, for a free precursor molecule in 100 Pa of the co-reactant. It's capped where the step or its reverse would outrun the collisions of hard spheres 5 Å across. Where the two bind by over about 90 kJ/mol, most of the precursor can be held as their complex, and reacts more slowly than this. It's the forward rate alone, in the high-pressure limit, so a small molecule at a reactor's pressure can be far slower, and a surface far faster. The rates aren't checked against measurements, and an error of 10 kJ/mol changes one 8-fold at 300 °C. The methods share their entropies, whose error can be tenfold too, and isn't in the spread.", "200 °C": {"log10_of_the_rate_per_s": {"ωB97M-V": -3.2, "PBE0-D3(BJ)": -1.8, "r²SCAN-D4": -1.0, "ωB97M(2)": -3.2}, "spread_across_methods_in_powers_of_ten": 2.1, "in_ωB97M-V": {"set_by": "the saddle", "ΔH_kJ_per_mol": 39, "log10_of_the_prefactor_of_exp(−ΔH/RT)_per_s": 1.2}}, "300 °C": {"log10_of_the_rate_per_s": {"ωB97M-V": -2.3, "PBE0-D3(BJ)": -1.2, "r²SCAN-D4": -0.5, "ωB97M(2)": -2.3}, "spread_across_methods_in_powers_of_ten": 1.8, "in_ωB97M-V": {"set_by": "the saddle", "ΔH_kJ_per_mol": 40, "log10_of_the_prefactor_of_exp(−ΔH/RT)_per_s": 1.3}}, "400 °C": {"log10_of_the_rate_per_s": {"ωB97M-V": -1.7, "PBE0-D3(BJ)": -0.7, "r²SCAN-D4": -0.2, "ωB97M(2)": -1.7}, "spread_across_methods_in_powers_of_ten": 1.5, "in_ωB97M-V": {"set_by": "the saddle", "ΔH_kJ_per_mol": 41, "log10_of_the_prefactor_of_exp(−ΔH/RT)_per_s": 1.5}}}, "species": [{"species": "Sn(NEtMe)4", "name": "tetrakis(ethylmethylamido)tin", "formula": "C12H32N4Sn", "spin": "singlet", "starts_relaxed": {"by the learned potential": 48, "by DFT, until clearly higher": 2}, "in_PBE0-D3(BJ)": {"bonds_to_the_centre": [{"ligand": "NEtMe", "count": 3, "distances_Å": {"Sn–N": 2.018}, "bond_order": 0.78, "relaxed_force_constant_N_per_m": 256, "ligand's_intrinsic_charge_e": -0.38}, {"ligand": "NEtMe", "count": 1, "distances_Å": {"Sn–N": 2.042}, "bond_order": 0.75, "relaxed_force_constant_N_per_m": 233, "ligand's_intrinsic_charge_e": -0.36}], "angles_degrees": {"N–Sn–N": [105, 106, 110, 111, 112, 113]}, "centre's_charge_e": {"intrinsic": 1.46, "Bader": 2.18}, "dipole_moment_D": 0.57, "highest_filled_level_eV": -5.69, "orbital_gap_eV": 5.45, "zero_point_energy_kJ_per_mol": 1156.3, "entropy_at_298_K_J_per_mol_K": 709, "strongest_harmonic_infrared_bands_[cm⁻¹,km/mol]": [[1027, 174], [1248, 113], [2947, 359], [2956, 237], [3119, 110]], "atoms_Å": "Sn 0.000 0.000 0.000; C 0.684 3.050 -2.787; C -0.278 1.995 -2.262; N 0.382 0.789 -1.817; C 0.802 -0.088 -2.881; H 1.388 3.345 -2.006; H 1.262 2.679 -3.636; H 0.142 3.938 -3.118; H -1.015 1.757 -3.048; H -0.850 2.413 -1.429; H 1.222 -1.015 -2.481; H -0.028 -0.366 -3.549; H 1.583 0.365 -3.505; C -3.340 1.903 1.763; C -2.109 1.021 1.899; N -1.036 1.402 1.007; C -0.315 2.582 1.422; H -3.730 1.859 0.744; H -3.115 2.947 1.991; H -4.125 1.578 2.450; H -1.766 1.042 2.947; H -2.387 -0.016 1.693; H -0.957 3.470 1.408; H 0.522 2.782 0.749; H 0.100 2.491 2.439; C -3.000 -0.656 -1.236; C -2.082 -1.856 -1.138; N -1.079 -1.731 -0.100; C -0.332 -2.959 0.060; H -2.450 0.261 -1.468; H -3.539 -0.499 -0.301; H -3.731 -0.803 -2.032; H -2.686 -2.746 -0.913; H -1.625 -2.048 -2.125; H 0.451 -2.847 0.811; H 0.148 -3.303 -0.871; H -0.997 -3.765 0.395; C 0.793 -0.863 3.005; C 1.991 -0.991 2.090; N 1.820 -0.306 0.835; C 2.987 -0.369 -0.008; H 0.977 -1.375 3.951; H -0.105 -1.312 2.567; H 0.577 0.185 3.221; H 2.223 -2.061 1.940; H 2.872 -0.570 2.597; H 3.259 -1.398 -0.296; H 3.855 0.058 0.511; H 2.831 0.211 -0.918"}}, {"species": "NH3", "name": "ammonia", "formula": "H3N", "smiles": "N", "spin": "singlet"}, {"species": "Sn(NH2)(NEtMe)3", "name": "amidotris(ethylmethylamido)tin", "formula": "C9H26N4Sn", "spin": "singlet", "starts_relaxed": {"by the learned potential": 52, "by DFT, until clearly higher": 2}, "in_PBE0-D3(BJ)": {"bonds_to_the_centre": [{"ligand": "NH2", "count": 1, "distances_Å": {"Sn–N": 2.026}, "bond_order": 0.83, "relaxed_force_constant_N_per_m": 261, "ligand's_intrinsic_charge_e": -0.37}, {"ligand": "NEtMe", "count": 2, "distances_Å": {"Sn–N": 2.034}, "bond_order": 0.76, "relaxed_force_constant_N_per_m": 252, "ligand's_intrinsic_charge_e": -0.38}, {"ligand": "NEtMe", "count": 1, "distances_Å": {"Sn–N": 2.022}, "bond_order": 0.78, "relaxed_force_constant_N_per_m": 265, "ligand's_intrinsic_charge_e": -0.36}], "angles_degrees": {"N–Sn–N": [107, 108, 109, 110, 112]}, "centre's_charge_e": {"intrinsic": 1.47, "Bader": 2.18}, "dipole_moment_D": 0.93, "highest_filled_level_eV": -5.87, "orbital_gap_eV": 5.64, "zero_point_energy_kJ_per_mol": 934.1, "entropy_at_298_K_J_per_mol_K": 631, "strongest_harmonic_infrared_bands_[cm⁻¹,km/mol]": [[1204, 170], [1265, 199], [2922, 266], [2950, 309], [2978, 258]], "atoms_Å": "Sn 0.000 0.000 0.000; N -1.051 1.668 -0.467; H -0.815 2.009 -1.390; H -0.840 2.413 0.186; C 2.453 2.183 -0.057; C 2.904 0.844 -0.597; N 1.818 -0.053 -0.909; C 2.289 -1.332 -1.380; H 1.904 2.070 0.883; H 3.315 2.821 0.144; H 1.808 2.699 -0.771; H 3.499 1.006 -1.509; H 3.600 0.383 0.128; H 2.947 -1.841 -0.657; H 1.451 -1.999 -1.592; H 2.862 -1.217 -2.310; C -2.175 0.292 2.425; C -0.862 -0.266 2.925; N 0.239 -0.055 2.013; C 1.474 -0.608 2.515; H -2.108 1.366 2.244; H -2.487 -0.187 1.492; H -2.963 0.120 3.160; H -0.609 0.207 3.885; H -0.990 -1.340 3.149; H 1.769 -0.109 3.448; H 2.285 -0.468 1.798; H 1.407 -1.686 2.734; C -1.465 -0.671 -2.812; C -1.371 -1.919 -1.961; N -1.019 -1.644 -0.590; C -0.868 -2.841 0.196; H -1.778 -0.921 -3.827; H -2.184 0.034 -2.392; H -0.491 -0.174 -2.888; H -0.649 -2.616 -2.423; H -2.340 -2.441 -1.978; H -0.590 -2.599 1.224; H -1.811 -3.402 0.236; H -0.102 -3.526 -0.204"}}, {"species": "HNEtMe", "name": "ethylmethylamine", "formula": "C3H9N", "smiles": "CCNC", "spin": "singlet"}], "run_times": ["search over shapes, conformers and spins, with the learned potential OrbMol-v2, 4 runs (4 to 49 atoms): 11 to 883 s each on 4 vCPUs (AMD EPYC).", "PBE0-D3(BJ) relaxations and vibrations, in the DFT code (49 atoms): 687 s on 32 vCPUs (AMD EPYC).", "single points in four functionals, with PBE0's charges and bond orders, in the DFT code, 2 runs (49 to 53 atoms): 277 to 358 s each on 32 vCPUs (AMD EPYC).", "PBE0-D3(BJ) relaxations and vibrations, in the DFT code, 2 runs (4 to 13 atoms): 7 to 25 s each on 4 vCPUs (AMD EPYC).", "single points in four functionals, with PBE0's charges and bond orders, in the DFT code, 2 runs (4 to 13 atoms): 15 to 39 s each on 4 vCPUs (AMD EPYC).", "PBE0-D3(BJ) relaxations and vibrations, in the DFT code (40 atoms): 740 s on 16 vCPUs (AMD EPYC).", "single points in four functionals, with PBE0's charges and bond orders, in the DFT code (40 atoms): 315 s on 16 vCPUs (AMD EPYC).", "PBE0 single points without and with spin–orbit coupling, in the DFT code, 3 runs (40 to 53 atoms): 35 to 53 s each on 16 vCPUs (AMD EPYC).", "PBE0 single points without and with spin–orbit coupling, in the DFT code, 2 runs (4 to 13 atoms): 3 to 6 s each on 4 vCPUs (AMD EPYC).", "search for the saddle point, with the learned potential OrbMol-v2 (53 atoms): 4,065 s on 4 vCPUs (AMD EPYC).", "PBE0-D3(BJ) saddle search and vibrations, in the DFT code (53 atoms): 509 s on 32 vCPUs (Intel Xeon)."]}